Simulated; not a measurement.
{"formula": "SbP2O7", "space_group": "P2_1", "property": "band gap", "method": {"name": "HSE06, without phonons or spin–orbit coupling, but for the values that name the coupling", "program": "dft", "known_error": "We have no test on such magnets, and in our tests on 44 magnetic insulators of 3d metals HSE06 missed the measured gap by 0.7 eV on average."}, "notes": ["HSE06's band edges were sought on its k-mesh, at points where the ground state's bands lie at or near their edges, and where its own levels pointed to a narrower gap. So a place that symmetry doesn't fix is usually taken from those bands, and is only rough.", "That is with the moments along c, and is only an estimate, since a magnet's band edges may be other states in the two methods.", "Coordinates of k are in the reciprocal axes of the conventional cell.", "The remaining notes are on the crystal's structure and ground state.", "r²SCAN can choose the wrong magnetic order, or give one to a crystal that really has none."], "caution": "The crystal's structure or ground state is in some doubt; see the notes after the results.", "structure": {"cell": {"a": 4.97, "b": 8.376, "c": 7.171, "beta": 109.05}, "sites": [["Sb", "2a", 0.2177, 0, 0.2253], ["P", "2a", 0.2052, 0.7302, 0.596], ["P", "2a", 0.3986, 0.3181, 0.02], ["O", "2a", 0.0543, 0.1961, 0.3407], ["O", "2a", 0.1141, 0.8241, 0.4049], ["O", "2a", 0.1848, 0.4542, 0.9779], ["O", "2a", 0.2664, 0.1523, 0.008], ["O", "2a", 0.3719, 0.5791, 0.5881], ["O", "2a", 0.4095, 0.8489, 0.7562], ["O", "2a", 0.4092, 0.82, 0.1078]], "relaxed_in": "r²SCAN", "starting_structure": "a calculated one from the Materials Project"}, "values": {"band_gap_eV": 1.18, "gap_type": "indirect", "valence_top_at": "zone-boundary point k = (0, 0.5, 0.5)", "conduction_bottom_at": "zone-boundary point k = (0.5, 0.5, −0.5)", "least_direct_gap_eV": 1.33, "least_direct_gap_at": "near k = (0.33, 0.24, −0.27)", "band_gap_with_spin_orbit_eV": 1.18, "sizes_of_the_largest_moments_within_atomic_spheres_μB": {"Sb": 0.18}}, "ground_state": {"method": "r²SCAN", "program": "dft", "energy_above_hull_meV_per_atom": 69, "band_gap_eV": 0.37, "band_gap_with_spin_orbit_eV": 0.37, "magnetic_order": "antiferromagnetic"}, "notes_on_the_results": {"notes": ["Spin–orbit coupling doesn't change the gap in r²SCAN on this structure, and so is taken not to change HSE06's.", "The remaining notes are on the crystal's structure and ground state.", "The crystal lies 69 meV per atom above another structure of this formula, one from the Materials Project in space group Pna2_1.", "By the formula's charges, its Sb has a partly filled s shell, so in the real crystal those ions may split into two valences, and have no moments. In our tests the lowest forms of BaBiO₃, SrBiO₃ and BiO₂ had two Bi sites and no moments."]}, "run_times": {"this_property": ["HSE06 single point with band energies (20 atoms, 36 k-points, bands at 8 k-points, spin-polarised): 64 s on 16 vCPUs (AMD EPYC)."]}}